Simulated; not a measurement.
{"series": "A metal's adatom takes a ligand from the terrace and desorbs (the metal and its face: Ti on Ti(0001); the element that it takes: F; the atoms of that element that it already has: 1; its other ligands, which are O atoms: 0)", "what_changes": "the atoms of that element on the cell's terrace", "about": "These values are gathered from the members' own records, and the series may have further members that aren't given here. A pair of members is compared in the methods that have both. The methods disagree on it if two put it in opposite orders, each by more than any stated margin, and it's otherwise too close to tell if one is within that margin. Signs are counted likewise. A percentage is null where the mean size is within the margin. Agreement between methods doesn't show that they're right.", "quantities": [{"quantity": "the barrier to the ligand's uptake, from the lowest earlier minimum, in eV", "methods_and_checks": ["Plane-wave PAW DFT on slabs in the DFT code, with no zero-point terms. A learned potential proposed the structures, r²SCAN+rVV10 converged them, and any other method is a single point on those. This sort of step hasn't been checked against measurements. In a related check of 14 measured bonds of H, O, Cl and I atoms to metals, r²SCAN+rVV10 overbound by a mean 12% (28% in the four with a halogen), where RPBE erred by 5%. The methods' agreement is therefore also counted without them. Each member's path starts from just one arrangement. So a difference of several tenths of an eV, or as much as a barrier itself, may only reflect the side from which the ligand comes, or a missed path."], "members": [{"member": "1", "note": "Its own record lists a doubt.", "r²SCAN+rVV10": 0.52, "rev-vdW-DF2": 0.47, "RPBE": 0.3}, {"member": "4", "note": "Its own record lists a doubt. It counts from a form of the surface 0.11 eV below the prepared one.", "r²SCAN+rVV10": 0.55, "rev-vdW-DF2": 0.51, "RPBE": 0.46}, {"member": "9", "note": "Its own record lists a doubt. It counts from a form of the surface 0.15 eV below the prepared one. The barrier counts from before a move of 1.7 Å to the path's start, whose own saddle wasn't located. Its path ends 0.21 eV above the lowest adsorbed product found. ", "r²SCAN+rVV10": 0.78, "rev-vdW-DF2": 0.43, "RPBE": 0.44}], "agreement": {"margin": 0.03, "rev-vdW-DF2 against r²SCAN+rVV10": {"on_each_member's_sign": {"agree": 3, "disagree": 0}, "on_each_pair's_order": {"agree": 0, "disagree": 2, "too_close_to_tell": 1}, "mean_difference": -0.147, "mean_absolute_difference_as_percent_of_the_mean_size": 23.8, "mean_absolute_difference_in_changes_between_members_as_percent_of_their_mean_size": 119.2}, "RPBE against r²SCAN+rVV10": {"on_each_member's_sign": {"agree": 3, "disagree": 0}, "on_each_pair's_order": {"agree": 1, "disagree": 0, "too_close_to_tell": 2}, "mean_difference": -0.217, "mean_absolute_difference_as_percent_of_the_mean_size": 35.1, "mean_absolute_difference_in_changes_between_members_as_percent_of_their_mean_size": 96.2}}}, {"quantity": "the reaction energy of the ligand's uptake, to the lowest adsorbed product found, in eV", "methods_and_checks": ["Plane-wave PAW DFT on slabs in the DFT code, with no zero-point terms. A learned potential proposed the structures, r²SCAN+rVV10 converged them, and any other method is a single point on those. This sort of step hasn't been checked against measurements. In a related check of 14 measured bonds of H, O, Cl and I atoms to metals, r²SCAN+rVV10 overbound by a mean 12% (28% in the four with a halogen), where RPBE erred by 5%. The methods' agreement is therefore also counted without them."], "members": [{"member": "1", "note": "Its own record lists a doubt.", "r²SCAN+rVV10": 0.2, "rev-vdW-DF2": 0.18, "RPBE": 0.03}, {"member": "4", "note": "Its own record lists a doubt. It counts from a form of the surface 0.11 eV below the prepared one.", "r²SCAN+rVV10": 0.11, "rev-vdW-DF2": 0.12, "RPBE": -0.02}, {"member": "9", "note": "Its own record lists a doubt. It counts from a form of the surface 0.15 eV below the prepared one.", "r²SCAN+rVV10": 0.33, "rev-vdW-DF2": 0.02, "RPBE": 0.14}], "agreement": {"margin": 0.03, "rev-vdW-DF2 against r²SCAN+rVV10": {"on_each_member's_sign": {"agree": 2, "disagree": 0, "too_close_to_tell": 1}, "on_each_pair's_order": {"agree": 1, "disagree": 2}, "mean_difference": -0.107, "mean_absolute_difference_as_percent_of_the_mean_size": 53.1, "mean_absolute_difference_in_changes_between_members_as_percent_of_their_mean_size": 145.5}, "RPBE against r²SCAN+rVV10": {"on_each_member's_sign": {"agree": 1, "disagree": 0, "too_close_to_tell": 2}, "on_each_pair's_order": {"agree": 3, "disagree": 0}, "mean_difference": -0.163, "mean_absolute_difference_as_percent_of_the_mean_size": 76.6, "mean_absolute_difference_in_changes_between_members_as_percent_of_their_mean_size": 27.3}}}, {"quantity": "the desorption energy of the lowest adsorbed product found, in eV", "methods_and_checks": ["Plane-wave PAW DFT on slabs in the DFT code, with no zero-point terms. A learned potential proposed the structures, r²SCAN+rVV10 converged them, and any other method is a single point on those. This sort of step hasn't been checked against measurements. In a related check of 14 measured bonds of H, O, Cl and I atoms to metals, r²SCAN+rVV10 overbound by a mean 12% (28% in the four with a halogen), where RPBE erred by 5%. The methods' agreement is therefore also counted without them."], "members": [{"member": "1", "note": "Its own record lists a doubt.", "r²SCAN+rVV10": 4.07, "rev-vdW-DF2": 4.3, "RPBE": 3.24}, {"member": "4", "note": "Its own record lists a doubt.", "r²SCAN+rVV10": 4.29, "rev-vdW-DF2": 4.34, "RPBE": 3.32}, {"member": "9", "note": "Its own record lists a doubt.", "r²SCAN+rVV10": 4.11, "rev-vdW-DF2": 4.26, "RPBE": 3.0}], "agreement": {"margin": 0.03, "all methods but RPBE": {"on_each_member's_sign": {"agree": 3, "disagree": 0}, "on_each_pair's_order": {"agree": 2, "disagree": 1}}, "all methods": {"on_each_member's_sign": {"agree": 3, "disagree": 0}, "on_each_pair's_order": {"agree": 2, "disagree": 1}}, "rev-vdW-DF2 against r²SCAN+rVV10": {"on_each_member's_sign": {"agree": 3, "disagree": 0}, "on_each_pair's_order": {"agree": 2, "disagree": 1}, "mean_difference": 0.143, "mean_absolute_difference_as_percent_of_the_mean_size": 3.4, "mean_absolute_difference_in_changes_between_members_as_percent_of_their_mean_size": 81.8}, "RPBE against r²SCAN+rVV10": {"on_each_member's_sign": {"agree": 3, "disagree": 0}, "on_each_pair's_order": {"agree": 2, "disagree": 1}, "mean_difference": -0.97, "mean_absolute_difference_as_percent_of_the_mean_size": 23.3, "mean_absolute_difference_in_changes_between_members_as_percent_of_their_mean_size": 127.3}}}, {"quantity": "the reaction energy, to the product in the gas, in eV", "methods_and_checks": ["Plane-wave PAW DFT on slabs in the DFT code, with no zero-point terms. A learned potential proposed the structures, r²SCAN+rVV10 converged them, and any other method is a single point on those. This sort of step hasn't been checked against measurements. In a related check of 14 measured bonds of H, O, Cl and I atoms to metals, r²SCAN+rVV10 overbound by a mean 12% (28% in the four with a halogen), where RPBE erred by 5%. The methods' agreement is therefore also counted without them."], "members": [{"member": "1", "note": "Its own record lists a doubt.", "r²SCAN+rVV10": 4.27, "rev-vdW-DF2": 4.48, "RPBE": 3.27}, {"member": "4", "note": "Its own record lists a doubt. It counts from a form of the surface 0.11 eV below the prepared one.", "r²SCAN+rVV10": 4.4, "rev-vdW-DF2": 4.46, "RPBE": 3.3}, {"member": "9", "note": "Its own record lists a doubt. It counts from a form of the surface 0.15 eV below the prepared one.", "r²SCAN+rVV10": 4.44, "rev-vdW-DF2": 4.29, "RPBE": 3.15}], "agreement": {"margin": 0.03, "all methods but RPBE": {"on_each_member's_sign": {"agree": 3, "disagree": 0}, "on_each_pair's_order": {"agree": 0, "disagree": 2, "too_close_to_tell": 1}}, "all methods": {"on_each_member's_sign": {"agree": 3, "disagree": 0}, "on_each_pair's_order": {"agree": 0, "disagree": 2, "too_close_to_tell": 1}}, "rev-vdW-DF2 against r²SCAN+rVV10": {"on_each_member's_sign": {"agree": 3, "disagree": 0}, "on_each_pair's_order": {"agree": 0, "disagree": 2, "too_close_to_tell": 1}, "mean_difference": 0.04, "mean_absolute_difference_as_percent_of_the_mean_size": 3.2, "mean_absolute_difference_in_changes_between_members_as_percent_of_their_mean_size": 211.8}, "RPBE against r²SCAN+rVV10": {"on_each_member's_sign": {"agree": 3, "disagree": 0}, "on_each_pair's_order": {"agree": 0, "disagree": 2, "too_close_to_tell": 1}, "mean_difference": -1.13, "mean_absolute_difference_as_percent_of_the_mean_size": 25.9, "mean_absolute_difference_in_changes_between_members_as_percent_of_their_mean_size": 170.6}}}]}